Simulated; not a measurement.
{"material": "amorphous Si₉₂B₈ oxynitride with 92% N", "family": "silicate glasses and oxynitrides", "design": {"base": "Si", "second": "B", "second_percent": 8, "third": null, "third_percent": 0, "fourth": null, "fourth_percent": 0, "nitrogen": 92}, "nominal_atomic_percent": {"B": 3.42, "N": 52.73, "O": 4.58, "Si": 39.27}, "method": "One cell of this glass, which learned potentials quenched from the melt and DFT then relaxed. One cell's values scatter about the glass's. Springs kept the hot anions from pairing. So fast a quench leaves more disorder than a real glass has, and the composition may really crystallise or unmix. VASP then calculated the cells in r²SCAN+rVV10 at one k-point, without spin. A learned potential proposes how the ions follow a strain or a field, and directions in which it slides are pinned. That can leave one cell's modulus a fifth too high. The moduli are Voigt's averages, an upper bound. Neighbours are counted within 1.32 times the cation's usual distance to its three nearest anions, and their means are over the cations. The mean bond length averages each kind of bond's median. The formation energy is from the elements' crystals and molecules, with no correction. The electrons' responses are plain r²SCAN's. The spectrum is of independent electrons on a finer mesh, with the empty bands raised by HSE06's shift. Tauc's line is fitted where α is 30,000 to 200,000 per cm, and no gap is given where it ends well below the cells' lowest transitions. The index is at 633 nm, from ε∞ in a finite field, with that spectrum's dispersion.", "check_against_measurements": {"summary": "Against measurements on dense films and bulk glasses of oxides and oxynitrides, this method's mean error, and its root-mean-square error in a change, were: density 1% low and 5% (45 cases); Young's modulus 18% low and 21% (29 cases); index 1% high and 3% (34 cases); dielectric constant κ 3% low and 37% (76 cases); Tauc gap 13% low and 23% (31 cases, and 1 with no value). Over amorphous materials of all sorts, they were 1% high and 2% for 50 bond lengths, and 1% high and 13% for 53 coordination numbers. No formation energy or thermal conductivity was compared.", "properties": {"density": {"bar": "met", "least_change_taken_as_resolved": "12%"}, "Young's modulus": {"bar": "missed, with an error in a change of 21% (23% among films), against a bar of 11% and 64% for predicting no change", "least_change_taken_as_resolved": "26%"}, "refractive index": {"bar": "missed, with an error in a change of 4.1% among films, against a bar of 3.5% and 19% for predicting no change", "least_change_taken_as_resolved": "7%"}, "dielectric constant κ": {"bar": "missed, with an error in a change of 37% (45% among films), against a bar of 15% and 90% for predicting no change", "least_change_taken_as_resolved": "45%"}, "Tauc gap": {"bar": "missed, with an error in a change of 23%, against a bar of 9% and 39% for predicting no change", "least_change_taken_as_resolved": "26%"}, "mean bond length": {"bar": "missed, with an error in a change of 2.7% among films, against a bar of 2% and 22% for predicting no change", "least_change_taken_as_resolved": "4%"}, "mean coordination number": {"bar": "missed, with an error in a change of 13% (15% among films), against a bar of 10% and 69% for predicting no change", "least_change_taken_as_resolved": "17%"}}}, "atoms_in_the_cell": {"B": 3, "N": 53, "O": 5, "Si": 40}, "density_g_per_cm3": 3.006, "youngs_modulus_gpa": 254.686, "mean_coordination": 3.93, "mean_bond_length_angstrom": 1.72, "formation_energy_ev_per_atom": -1.206, "bulk_modulus_gpa": 171.4, "shear_modulus_gpa": 101.683, "failures": [], "structure_from_the_learned_potential": {"cubic_cell_side_angstrom": 10.306, "positions_angstrom": {"B": [[6.647, 5.118, 9.315], [0.916, 9.253, 3.773], [9.974, 9.849, 8.057]], "N": [[8.309, 0.976, 2.919], [0.609, 0.036, 2.843], [2.3, 2.818, 0.877], [6.521, 1.247, 7.759], [0.938, 9.462, 5.182], [4.468, 8.675, 1.542], [8.705, 8.541, 3.453], [1.825, 8.155, 0.626], [7.145, 3.749, 9.103], [3.462, 8.637, 4.324], [0.943, 6.258, 9.202], [3.931, 0.115, 9.109], [2.09, 6.103, 5.217], [2.663, 0.659, 6.102], [3.797, 6.27, 3.079], [1.05, 3.355, 8.381], [0.433, 8.874, 8.77], [4.788, 6.047, 5.674], [1.669, 5.282, 1.6], [6.028, 7.765, 3.922], [0.108, 2.761, 2.401], [0.246, 0.742, 7.48], [6.872, 4.482, 6.305], [9.688, 6.795, 1.375], [7.581, 3.269, 1.672], [4.208, 1.212, 1.014], [3.151, 3.446, 6.124], [8.567, 9.965, 8.203], [6.276, 2.532, 3.864], [2.542, 8.373, 7.112], [5.702, 10.281, 2.845], [7.059, 10.114, 5.162], [3.992, 7.794, 9.122], [6.522, 9.969, 10.179], [7.279, 5.536, 0.283], [3.2, 5.235, 7.844], [9.862, 4.184, 0.126], [8.636, 3.489, 4.292], [5.311, 9.374, 7.309], [10.291, 7.138, 6.765], [9.375, 9.598, 0.709], [8.962, 5.257, 7.991], [1.103, 7.847, 3.303], [0.413, 1.893, 4.972], [5.843, 5.878, 8.382], [3.915, 6.038, 0.353], [4.482, 3.806, 2.01], [1.384, 0.782, 9.95], [8.308, 7.662, 9.188], [2.797, 1.975, 3.575], [8.693, 2.623, 6.878], [7.476, 7.252, 6.279], [6.383, 5.021, 3.585]], "O": [[4.937, 1.312, 5.517], [3.507, 2.563, 8.829], [9.125, 1.876, 9.303], [0.214, 4.436, 5.963], [9.694, 6.112, 4.224]], "Si": [[6.186, 6.033, 6.666], [2.726, 3.556, 7.853], [3.331, 5.219, 6.098], [2.559, 7.157, 3.919], [9.239, 9.961, 2.432], [3.07, 1.424, 9.993], [3.551, 7.786, 0.446], [5.938, 0.336, 6.355], [5.629, 0.14, 8.743], [8.236, 1.344, 7.944], [1.155, 7.596, 7.949], [3.486, 2.394, 2.017], [0.784, 9.484, 0.037], [3.8, 9.05, 8.062], [3.437, 1.942, 5.277], [8.128, 9.334, 9.763], [6.803, 0.866, 3.748], [7.887, 3.968, 7.553], [1.018, 6.607, 0.631], [0.913, 3.725, 1.228], [9.691, 3.101, 5.542], [5.267, 10.177, 1.176], [0.953, 0.676, 5.98], [4.853, 8.827, 3.236], [8.473, 6.667, 0.218], [8.715, 6.95, 7.521], [7.039, 3.883, 4.717], [0.439, 1.775, 8.875], [3.462, 5.201, 1.738], [8.127, 3.943, 0.242], [4.203, 6.121, 8.953], [7.399, 8.407, 4.767], [0.107, 4.766, 8.869], [5.281, 6.231, 4.006], [6.088, 3.666, 2.55], [2.6, 9.279, 5.653], [1.051, 1.67, 3.368], [9.805, 7.253, 3.079], [0.394, 5.979, 5.514], [8.746, 2.641, 2.799]]}}, "structure_relaxed_by_dft": {"cubic_cell_side_angstrom": 10.3, "positions_angstrom": {"B": [[6.627, 5.109, 9.319], [0.909, 9.246, 3.77], [9.961, 9.827, 8.04]], "N": [[8.309, 0.978, 2.936], [0.61, 0.032, 2.841], [2.298, 2.79, 0.884], [6.518, 1.258, 7.754], [0.929, 9.461, 5.177], [4.472, 8.677, 1.537], [8.705, 8.535, 3.45], [1.822, 8.147, 0.632], [7.135, 3.749, 9.088], [3.451, 8.641, 4.313], [0.947, 6.254, 9.198], [3.915, 0.114, 9.118], [2.094, 6.086, 5.202], [2.666, 0.655, 6.104], [3.796, 6.269, 3.073], [1.056, 3.349, 8.383], [0.425, 8.865, 8.766], [4.785, 6.037, 5.663], [1.678, 5.265, 1.59], [6.02, 7.775, 3.921], [0.111, 2.754, 2.397], [0.242, 0.741, 7.48], [6.877, 4.489, 6.293], [9.681, 6.773, 1.381], [7.575, 3.251, 1.66], [4.224, 1.223, 1.008], [3.162, 3.434, 6.124], [8.558, 9.967, 8.199], [6.294, 2.545, 3.863], [2.538, 8.36, 7.111], [5.707, 10.277, 2.84], [7.061, 10.11, 5.164], [3.992, 7.791, 9.117], [6.515, 9.98, 10.168], [7.268, 5.526, 0.289], [3.192, 5.229, 7.838], [9.86, 4.182, 0.127], [8.642, 3.498, 4.285], [5.288, 9.395, 7.303], [10.283, 7.132, 6.757], [9.357, 9.588, 0.708], [8.954, 5.252, 7.994], [1.098, 7.838, 3.305], [0.427, 1.9, 4.967], [5.827, 5.864, 8.377], [3.916, 6.035, 0.352], [4.481, 3.81, 2.016], [1.379, 0.774, 9.948], [8.303, 7.65, 9.185], [2.8, 1.975, 3.572], [8.691, 2.619, 6.862], [7.467, 7.251, 6.276], [6.382, 5.029, 3.573]], "O": [[4.94, 1.29, 5.474], [3.505, 2.557, 8.831], [9.116, 1.89, 9.303], [0.218, 4.436, 5.979], [9.687, 6.097, 4.225]], "Si": [[6.177, 6.031, 6.665], [2.727, 3.548, 7.85], [3.331, 5.209, 6.09], [2.555, 7.15, 3.91], [9.232, 9.959, 2.426], [3.06, 1.425, 10.003], [3.548, 7.787, 0.447], [5.94, 0.344, 6.352], [5.612, 0.159, 8.737], [8.237, 1.35, 7.936], [1.156, 7.588, 7.948], [3.497, 2.392, 2.017], [0.777, 9.471, 0.042], [3.787, 9.048, 8.062], [3.435, 1.932, 5.272], [8.116, 9.325, 9.75], [6.799, 0.869, 3.754], [7.881, 3.962, 7.544], [1.013, 6.595, 0.634], [0.911, 3.716, 1.228], [9.693, 3.104, 5.534], [5.273, 10.179, 1.169], [0.949, 0.679, 5.979], [4.843, 8.834, 3.235], [8.456, 6.659, 0.228], [8.708, 6.948, 7.525], [7.047, 3.897, 4.709], [0.442, 1.774, 8.875], [3.465, 5.199, 1.733], [8.122, 3.935, 0.23], [4.195, 6.12, 8.947], [7.399, 8.404, 4.764], [0.109, 4.763, 8.861], [5.28, 6.238, 3.999], [6.092, 3.672, 2.538], [2.59, 9.269, 5.654], [1.057, 1.663, 3.358], [9.798, 7.236, 3.075], [0.399, 5.977, 5.515], [8.742, 2.639, 2.797]]}}, "run_times": ["melt and quench on the learned potential PET-MAD-S 1.6, 6 runs (98 to 101 atoms): 3,693 to 3,912 s each on 4 vCPUs (AMD EPYC).", "r²SCAN+rVV10 relaxation in VASP, 6 runs (98 to 101 atoms): 183 to 563 s each on 16 vCPUs (AMD EPYC, Intel Xeon).", "r²SCAN response to a field in VASP, 4 runs (98 to 101 atoms): 430 to 2,833 s each on 16 vCPUs (AMD EPYC, Intel Xeon).", "r²SCAN+rVV10 force constants in VASP, 4 runs (98 to 101 atoms): 378 to 802 s each on 16 vCPUs (AMD EPYC, Intel Xeon).", "r²SCAN+rVV10 elastic constants in VASP, 6 runs (98 to 101 atoms): 443 to 3,295 s each on 16 vCPUs (AMD EPYC, Intel Xeon).", "HSE06 levels in VASP, 4 runs (98 to 101 atoms): 60 to 105 s each on 16 vCPUs (AMD EPYC, Intel Xeon).", "r²SCAN optical spectrum in VASP, 4 runs (98 to 101 atoms): 206 to 462 s each on 16 vCPUs (AMD EPYC, Intel Xeon)."]}